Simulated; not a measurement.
{"formula": "Y2IrZn", "space_group": "Amm2", "property": "electric field gradients and quadrupole couplings", "method": {"name": "r²SCAN", "program": "dft", "known_error": "These runs use's own PAW data, which differ from the ground state's."}, "notes": ["The gradients are for atoms at rest. Vzz is the tensor's principal value of largest size. A coupling is the size of eQVzz/h, for the isotope's tabulated quadrupole moment Q (Stone, IAEA, INDC(NDS)-0833, 2021). A site's number counts its element's sites in the structure's order.", "Spin–orbit coupling is left out, which can move the gradients at and beside Ir. In our tests it moved some heavy elements' by next to nothing, and Bi's in Bi₂Se₃ by over half."], "caution": "Some of these results are doubtful; see the notes after them.", "structure": {"cell": {"a": 4.28, "b": 3.92, "c": 10.621}, "sites": [["Y", "2a", 0, 0, 0], ["Y", "2b", 0.5, 0, 0.2793], ["Ir", "2a", 0, 0, 0.7121], ["Zn", "2b", 0.5, 0, 0.5705]], "relaxed_in": "r²SCAN", "starting_structure": "a calculated one from the Alexandria database"}, "values": {"sites": {"Y1": {"Vzz_1e21_V_per_m2": -4.65, "asymmetry": 0.7}, "Y2": {"Vzz_1e21_V_per_m2": 4.78, "asymmetry": 0.6}, "Ir": {"Vzz_1e21_V_per_m2": 16.2, "asymmetry": 0.15, "Vzz_axis": "along b", "isotope": "191Ir", "quadrupole_coupling_size_MHz": 320, "highest_NQR_line_MHz": 160}, "Zn": {"Vzz_1e21_V_per_m2": 5.72, "asymmetry": 0.63, "isotope": "67Zn", "quadrupole_coupling_size_MHz": 16.9, "highest_NQR_line_MHz": 4.74}}}, "ground_state": {"method": "r²SCAN", "program": "dft", "energy_above_hull_meV_per_atom": 43, "magnetic_order": "none"}, "notes_on_the_results": {"notes": ["By Löwdin's projections in the DFT code, Ir's d orbitals hold 8.28 electrons, and dxy + dx²−y² − (dxz + dyz)/2 − dz² is −0.05, with z along the axis of Vzz. These counts move charge from anions to cations, so they compare only between sites with like neighbours, and to about 0.03 electron. A positive imbalance makes Vzz more positive, but uneven p orbitals, which aren't counted, often outweigh it.", "The gradient at Ir is less sure than the known error says.", "At Y1, Y2 and Zn, a coarser mesh of k-points may change the gradient by up to a quarter, or by 0.04 × 10²¹ V/m² where it is small.", "The remaining notes are on the crystal's structure and ground state.", "Another structure of this formula, one from Alexandria in space group P2_1/m, lies 33 meV per atom below the crystal."]}, "run_times": {"this_property": ["r²SCAN single point with electric field gradients (4 atoms, 11,172 k-points): 4.9 min on 4 vCPUs (Intel Xeon).", "r²SCAN single point with electric field gradients on a coarser k-mesh as a check (4 atoms, 4,680 k-points): 2.3 min on 4 vCPUs (Intel Xeon).", "r²SCAN single point (4 atoms, 2,352 k-points): 32 s on 4 vCPUs (AMD EPYC).", "Together these used 31 vCPU-minutes."]}}